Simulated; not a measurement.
{"step": "CH2OH* → CH2* + OH*", "face": "Ru(0001)", "about": "Part of a network of reactions for the thermal atomic layer deposition of Ru on itself. The slab was cut from the crystal at rev-vdW-DF2's lattice (a = 2.711, c = 4.276 Å), and is 6.4 Å thick, with its lowest 50% of atoms held. In rev-vdW-DF2's tests of this slab with Cl, CO and an adatom, a finer k-mesh than the energies' moved an energy of adsorption by up to 0.01 eV (0.5%), a wider cell (where the site was the same) by 0.01 eV (0.6%), and more held layers by 0.07 eV (3.3%), where the percentages are of those energies' mean size.", "method": "Plane-wave PAW DFT in our DFT code. rev-vdW-DF2 made the structures and vibrations, from starts that learned potentials proposed, and r²SCAN+rVV10, optB88-vdW and RPBE are single points on those structures. optB88-vdW is close kin to rev-vdW-DF2, so their agreement shows little, and RPBE has no dispersion, so it binds large fragments too weakly. A star marks what is adsorbed. Each fragment is alone in its cell on a clean face, where a film that grows is crowded and rough. Energies are electronic, with no zero-point energy unless they say so. The slab is Ru64, with its lowest 32 atoms held, in a cell of 1.02 nm² by 22.5 Å, with a dipole correction. Its k-mesh is 2×2 shifted for structures and 3×3 shifted for energies, which are extrapolated from a Gaussian smearing of 0.2 eV. Each energy had a search for lower electronic states. rev-vdW-DF2's also tested for a magnet, and the other methods have spin only where it found one. Wavenumbers are with the slab held still, so by the reduced mass the stretch of a bond to one of its atoms is too low, by up to about half where that atom is much the lighter. Reactants and products are each at their lowest found, and apart, from runs that aren't among those timed here. Atoms count as bonded within 1.22 times the sum of their covalent radii plus 0.1 Å, and hollows of different stacking aren't told apart.", "search": "The learned potential PET-MAD began 18 scans and 40 guesses with the bonds half made, and refined the lowest, which it also tried at 24 other places. Another learned potential climbed from 32 copies of the lowest tops. DFT tried 4 of the lowest paths, and a lower one may exist. Moves between sites and conformers are taken to be faster than the step. One calculator jumped between all these structures, which is the likely cause of any warning on its trajectory's energy.", "known_errors": ["Against 15 barriers of small molecules on Ru, Rh, Ir and NiAl, derived from measurements (three are those of functionals that match molecular beams, one of them RPBE), the mean absolute error was 0.41 eV (46% of the mean size) in rev-vdW-DF2, 0.50 (55%) in r²SCAN+rVV10, 0.35 (39%) in optB88-vdW and 0.16 (18%) in RPBE. On average rev-vdW-DF2 put the 7 from the gas 0.56 eV (77%) too low, the 5 splittings on the surface 0.29 eV (31%) too low and the 3 recombinations 0.28 eV (22%) too high. In rev-vdW-DF2, 29 differences between them of over 0.2 eV (0.87 on average) were 58% off, and 86% had the right sign. So rev-vdW-DF2 missed our pass mark (0.2 eV and 25%, with differences under 50% off and 85% right in sign). RPBE met it. Trends between faces are barely tested. No measured case had a halogen, a precursor or a large ligand, or was on Mo or a silicide.", "A random 162 steps were searched again on PET-MAD alone, about three times as hard and from another seed. In rev-vdW-DF2 its top was over 0.1 eV lower (about 14% of a typical barrier) in 24, and that much higher in 11. Only 10 of the lower ones were converged saddles that lead to the products, and those were at most 0.5 eV lower.", "As a test of the program alone, VASP made r²SCAN+rVV10 single points on the same structures for 1099 steps of smaller fragments without spin. Its barriers differed from our DFT code's by a mean 0.004 eV (0.6% of their mean size), and by at most 0.03."], "outcome": "The top is a saddle that was converged on DFT's forces, with a negative curvature along its mode. DFT relaxations from its two sides gave the structures before and after it. Those could stop at 0.05 eV/Å, so either may be a shelf and no true minimum.", "top_above_the_reactants_eV": {"rev-vdW-DF2": 0.54, "r²SCAN+rVV10": 0.59, "optB88-vdW": 0.53, "RPBE": 0.55, "range": "0.06 eV, 11% of their mean size (0.06 eV without RPBE)"}, "reaction_energy_eV": {"rev-vdW-DF2": -0.9, "r²SCAN+rVV10": -1.01, "optB88-vdW": -0.86, "RPBE": -0.75, "range": "0.26 eV, 30% of their mean size (0.15 eV without RPBE)", "signs": "agree"}, "rates": {"about": "By transition-state theory, at kT/h over the highest in free energy of the top and the two sides, with no tunnelling, diffusion or count of equivalent paths. Where two fragments meet, a constant is per site, and is to be multiplied by both coverages. The adsorbate's atoms vibrate harmonically on a rigid slab, with imaginary modes and those under 50 cm⁻¹ raised to that, which understates the entropy of what is loosely bound.", "°C": [200, 300, 400], "forward": {"rev-vdW-DF2_zero_point_change_to_the_top_eV": -0.12, "rev-vdW-DF2_prefactor_over_the_top_at_300_°C_per_s": "1.4e+13", "log10_rate_constant_per_s": {"rev-vdW-DF2": [8.5, 9.4, 10.0], "r²SCAN+rVV10": [8.0, 9.0, 9.7], "optB88-vdW": [8.7, 9.5, 10.1], "RPBE": [8.4, 9.3, 10.0], "range": [0.7, 0.5, 0.4], "range_without_RPBE": [0.7, 0.5, 0.4]}}, "backward": {"rev-vdW-DF2_zero_point_change_to_the_top_eV": 0.02, "rev-vdW-DF2_prefactor_over_the_top_at_300_°C_per_s": "1.0e+13", "log10_rate_constant_per_s": {"rev-vdW-DF2": [-2.5, 0.2, 2.1], "r²SCAN+rVV10": [-4.3, -1.3, 0.9], "optB88-vdW": [-2.0, 0.6, 2.5], "RPBE": [-1.1, 1.4, 3.1], "range": [3.2, 2.7, 2.2], "range_without_RPBE": [2.3, 1.9, 1.6]}}}, "in_rev-vdW-DF2": {"apart": {"CH2OH*": "C to 2 Ru; H to 1 Ru; O to 1 Ru", "CH2*": "C to 3 Ru; H to 1 Ru", "OH*": "O to 3 Ru"}, "along_the_path": {"before": {"eV_against_the_top_on_the_structures_mesh": -0.55, "parting_C1–O4_Å": 1.48, "bonded": "C to 2 Ru; H to 1 Ru; O to 1 Ru"}, "top": {"eV_against_the_top_on_the_structures_mesh": 0.0, "parting_C1–O4_Å": 2.08, "bonded": "C to 2 Ru; H to 1 Ru; O to 1 Ru"}, "after": {"eV_against_the_top_on_the_structures_mesh": -1.2, "parting_C1–O4_Å": 4.39, "bonded": "C to 3 Ru; H to 1 Ru; O to 2 Ru"}}, "at_the_top": {"bonds_to_the_slab_Å": {"C1–Ru(s)": [2.0, 2.19], "H3–Ru(s)": [1.88], "O4–Ru(s)": [2.06]}, "own_bonds_Å": {"C1–H2": 1.1, "C1–H3": 1.17, "O4–H5": 0.98}, "bader_charge_e": -0.57, "bader_charges_e": {"C1": -0.29, "H2": 0.1, "H3": 0.04, "O4": -0.95, "H5": 0.53}, "work_function_eV": {"clean": 5.3, "with_it": 4.93}, "d_band_centre_of_the_bonded_atoms_when_clean_eV": -1.46, "largest_move_of_a_slab_atom_Å": 0.09, "wavenumbers_cm-1": "358i 122 145 251 405 515 521 592 654 725 820 1484 2235 3010 3582", "structure_Å": "C1 0.00 0.00 1.66; H2 0.42 -0.22 2.65; H3 -0.57 1.00 1.88; O4 -1.84 -0.89 2.08; H5 -1.62 -1.76 2.45; Ru(s) 0.62 -1.05 0.08; Ru(s) -0.72 1.27 0.03; Ru(s) -2.10 -1.10 0.04"}}, "run_times": ["a search for a fragment's poses with the learned potential PET-MAD (69 atoms): 109 s on 16 vCPUs (AMD EPYC).", "a search for a step's saddles with the learned potential PET-MAD (69 atoms): 570 s on 16 vCPUs (AMD EPYC).", "rev-vdW-DF2 search for a saddle and its ends in our DFT code, with the learned potential PET-MAD choosing the steps, 2 runs (69 atoms): 291 to 600 s each on 16 vCPUs (AMD EPYC).", "rev-vdW-DF2 relaxation of a slab in our DFT code (64 atoms): 29 s on 16 vCPUs (AMD EPYC).", "rev-vdW-DF2 single point on a slab in our DFT code, with a search for lower electronic states, 3 runs (64 to 69 atoms): 16 to 310 s each on 16 vCPUs (AMD EPYC).", "r²SCAN+rVV10 single point on a slab in our DFT code, with a search for lower electronic states, 2 runs (64 to 69 atoms): 98 to 130 s each on 16 vCPUs (AMD EPYC).", "optB88-vdW single point on a slab in our DFT code, with a search for lower electronic states, 2 runs (64 to 69 atoms): 32 to 44 s each on 16 vCPUs (AMD EPYC).", "RPBE single point on a slab in our DFT code, with a search for lower electronic states, 2 runs (64 to 69 atoms): 24 to 31 s each on 16 vCPUs (AMD EPYC).", "searches for saddles and their ends with a learned potential, and not DFT (69 atoms): 24 s on one shared H100.", "rev-vdW-DF2 force constants of an adsorbate by finite differences in our DFT code (69 atoms): 284 s on 16 vCPUs (AMD EPYC)."]}